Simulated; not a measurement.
{"formula": "Ca3Pd2Sn7", "space_group": "Cmmm", "property": "relaxed structure and formation energy", "method": {"name": "r²SCAN", "program": "dft", "known_error": "On alloys and other crystals with few anions or none in our tests, it missed measured formation enthalpies by 0.05 eV per atom and volumes by 1.5% on average. Its competing phases and elements may have used any of our builds. Put on one zero, their energies agreed within 0.13 meV per atom in nine of ten, but about one magnetic run in fifty ended in another state."}, "notes": ["A learned potential took the relaxation's first steps, and DFT finished it. No distortion of lower symmetry was looked for, except any that an order of spins or orbitals brings, so the crystal may be unstable against one.", "The values with spin–orbit coupling rest on a further run, with no atom moved. All the others leave it out.", "The hull is built from a list of measured and predicted phases of these elements, in the same method. Most of those were relaxed by a learned potential and then loosely by DFT, which in a few left the potential's cell as it was.", "In our tests the cohesive energies of 22 transition metals missed by 0.4 eV per atom on average, and a compound carries its elements' errors in proportion.", "The states at the Fermi level are averaged over about 0.1 eV.", "A label such as Ca1 counts that element's sites, in the structure's order.", "The formation energy is relative to fcc Ca, fcc Pd (ferromagnetic in r²SCAN, unlike the real metal; the moments lower that metal by about 10 meV per Pd atom) and grey Sn.", "Our list of phases has no other structure of this formula, so none was compared.", "r²SCAN puts grey tin, the reference for Sn, about 0.1 eV per atom too far below white tin, the metal (against the real difference in Mehl et al., arXiv:2010.07168). So a metal's formation energy can be about 0.1 eV too high for each Sn atom, as our fit to measured intermetallics also finds, with a wide scatter. That changes its energy above the hull only where elemental Sn is a competing phase."], "values": {"formation_energy_eV_per_atom": -0.541, "energy_above_hull_meV_per_atom": 54, "cohesive_energy_eV_per_atom": 3.65, "band_gap_eV": 0.0, "states_at_fermi_level_per_eV_per_atom": 0.4, "unenhanced_sommerfeld_coefficient_mJ_per_K2_per_mol_of_atoms": 0.95, "density_g_per_cm3": 6.29, "volume_Å3_per_atom": 25.62, "magnetic_order": "none", "formation_energy_with_spin_orbit_eV_per_atom": -0.539, "band_gap_with_spin_orbit_eV": 0.0, "states_at_fermi_level_with_spin_orbit_per_eV_per_atom": 0.4, "dimensions_of_bonding": 3, "is_polar": false, "nearest_neighbours_Å": {"Pd–Sn": 2.58, "Ca–Sn": 3.27}, "neighbours": {"Ca1": "12 Sn (4 at 3.27, 4 at 3.32 and 4 at 3.37 Å)", "Ca2": "10 Sn at 3.48 to 3.67 Å and 4 Pd at 3.57 Å", "Pd": "5 Sn (1 at 2.58, 2 at 2.67 and 2 at 2.69 Å) and 4 Ca at 3.57 Å", "Sn1": "4 Ca at 3.27 Å and 8 Sn (4 at 3.34 and 4 at 3.35 Å) [cuboctahedron]", "Sn2": "1 Pd at 2.58 Å, 2 Sn at 2.84 Å and 6 Ca (4 at 3.48 and 2 at 3.67 Å)", "Sn3 and Sn4": "2 Pd at 2.67 to 2.69 Å (119 to 121° apart), 6 Sn at 3.27 to 3.35 Å and 4 Ca at 3.32 to 3.62 Å [distorted cuboctahedron]"}, "lowest_mixture_of_other_formulas": [{"formula": "Ca2Pd3Sn5", "space_group": "Cmc2_1", "share_of_atoms": 0.556, "formation_energy_eV_per_atom": -0.661, "structure_is_from": "Alexandria"}, {"formula": "CaSn2", "space_group": "R-3m", "share_of_atoms": 0.417, "formation_energy_eV_per_atom": -0.548, "structure_is_by_analogy": true}, {"formula": "Sn", "share_of_atoms": 0.028}], "energy_above_that_mixture_meV_per_atom": 54}, "structure": {"cell": {"a": 4.594, "b": 28.696, "c": 4.665}, "sites": [["Ca", "2a", 0, 0, 0], ["Ca", "4j", 0, 0.3198, 0.5], ["Pd", "4i", 0, 0.131, 0], ["Sn", "2c", 0.5, 0, 0.5], ["Sn", "4i", 0, 0.221, 0], ["Sn", "4i", 0, 0.4163, 0], ["Sn", "4j", 0, 0.0846, 0.5]], "relaxed_in": "r²SCAN", "before_relaxation": {"source": "a calculated one from the Alexandria database", "space_group": "Cmmm", "cell": {"a": 4.675, "b": 28.704, "c": 4.665}, "sites": [["Ca", "2a", 0, 0, 0], ["Ca", "4j", 0, 0.319, 0.5], ["Pd", "4i", 0, 0.1309, 0], ["Sn", "2c", 0.5, 0, 0.5], ["Sn", "4i", 0, 0.2217, 0], ["Sn", "4i", 0, 0.4163, 0], ["Sn", "4j", 0, 0.0834, 0.5]]}}, "notes_on_the_results": {"notes": ["No moments survive from a start with parallel spins."]}, "run_times": {"relaxation_and_ground_state": ["The learned potential PET-MAD, first guess at the structure, which DFT may not use (12 atoms): 21 s on 4 vCPUs (AMD EPYC).", "r²SCAN single point, 3 runs (12 atoms): from 11 s (120 k-points, light settings) to 22 s (30 k-points, spin-polarised) on 4 vCPUs (AMD EPYC), summing to 53 s.", "r²SCAN single point (12 atoms, 432 k-points): 19 s on 16 vCPUs (AMD EPYC).", "r²SCAN relaxation, 2 runs (12 atoms, 5 steps): 12 s (120 k-points) and 29 s (432 k-points) on 16 vCPUs (AMD EPYC).", "r²SCAN single point with band energies (12 atoms, 243 k-points, bands at 150 k-points): 24 s on 16 vCPUs (AMD EPYC).", "r²SCAN single point with density of states (12 atoms, 100 k-points, 800-point k-mesh for the density of states): 18 s on 16 vCPUs (AMD EPYC).", "r²SCAN+SOC single point with density of states (12 atoms, 100 k-points, 800-point k-mesh for the density of states): 64 s on 16 vCPUs (AMD EPYC).", "Together these used 49 vCPU-minutes."]}}